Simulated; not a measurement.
{"formula": "CaNb2O6", "space_group": "Pbcn", "property": "Seebeck coefficient against doping and temperature", "of": {"carriers": "electrons"}, "method": {"name": "Boltzmann equation at a constant relaxation time, on r²SCAN's bands with spin–orbit coupling", "program": "The DFT code and BoltzTraP2 26.3.1", "known_error": "In our only tests with gaps over 1 eV in r²SCAN, on three oxides and TiCoSb, whose gaps reach 2.2 eV, it fell short of all 14 measured coefficients, typically by a third. Our checks add no k-points between the lines that a note describes, so a value can occasionally be off by several times what they show, above all where many bands cross near an edge, as in a supercell."}, "notes": ["Each mass is that of one parabolic band with as many electrons and the same conductivity or Seebeck coefficient.", "While one sign of carrier conducts, the coefficient depends on how the relaxation time changes with energy, and not on its length. The second set of values has scattering in proportion to the density of states, which in doped crystals missed measurements by more, nearly always falling short, and sometimes had the wrong sign.", "Doping only moves the Fermi level in the static crystal's bands, which is crude at 10²¹ per cm³. Phonon drag and polarons are left out, and whether the crystal can be so doped or so heated isn't calculated.", "The remaining notes are on the crystal's structure and ground state.", "In a wide-gap oxide of Ti, V, Nb, Ta, Mo or W, the gap in r²SCAN is typically 0 to 15% below the measured edge of absorption, by our tests."], "caution": "Some of these results are doubtful; see the notes after them.", "structure": {"cell": {"a": 15.001, "b": 5.783, "c": 5.218}, "sites": [["Ca", "4c", 0, 0.2224, 0.25], ["Nb", "8d", 0.1651, 0.3137, 0.7008], ["O", "8d", 0.0883, 0.0985, 0.5953], ["O", "8d", 0.0997, 0.4305, 0.9913], ["O", "8d", 0.243, 0.3599, 0.3766]], "relaxed_in": "r²SCAN", "starting_structure": "a measured one from the Crystallography Open Database"}, "values": {"net_doping_per_cm3": [1e+18, 1e+19, 1e+20, 1e+21], "seebeck_coefficient_microvolt_per_K": {"300 K": [-791, -593, -395, -197], "600 K": [-841, -642, -444, -244], "900 K": [-863, -664, -466, -266]}, "seebeck_coefficient_with_scattering_by_density_of_states_microvolt_per_K": {"300 K": [-773, -575, -377, -183], "600 K": [-832, -634, -436, -238], "900 K": [-856, -657, -459, -259]}, "seebeck_coefficient_by_axis_microvolt_per_K": {"a": {"300 K": [null, null, null, null], "600 K": [null, null, null, null], "900 K": [null, null, null, null]}, "b": {"300 K": [-760, -562, -363, -166], "600 K": [-845, -647, -449, -256], "900 K": [-905, -706, -508, -313]}, "c": {"300 K": [-797, -598, -400, -201], "600 K": [-841, -642, -444, -244], "900 K": [-858, -660, -461, -260]}}, "conductivity_over_relaxation_time_1e18_per_ohm_m_s": {"300 K": [0.0034, 0.034, 0.34, 3.3], "600 K": [0.003, 0.03, 0.3, 2.9], "900 K": [0.0025, 0.025, 0.25, 2.4]}, "conductivity_over_relaxation_time_by_axis_1e18_per_ohm_m_s": {"a": {"300 K": [null, null, null, null], "600 K": [null, null, null, null], "900 K": [null, null, null, null]}, "b": {"300 K": [0.00099, 0.0099, 0.098, 0.88], "600 K": [0.00074, 0.0074, 0.074, 0.71], "900 K": [0.00071, 0.0071, 0.071, 0.7]}, "c": {"300 K": [0.0088, 0.088, 0.88, 8.8], "600 K": [0.0079, 0.079, 0.79, 7.7], "900 K": [0.0066, 0.066, 0.66, 6.4]}}, "fermi_level_above_the_conduction_band_bottom_eV": {"300 K": [-0.18, -0.12, -0.06, 0.01], "600 K": [-0.4, -0.28, -0.16, -0.04], "900 K": [-0.64, -0.46, -0.29, -0.1]}, "conductivity_mass_in_electron_masses": {"300 K": [8.3, 8.3, 8.3, 8.4], "600 K": [9.5, 9.5, 9.5, 9.7], "900 K": [11, 11, 11, 12]}, "seebeck_mass_in_electron_masses": {"300 K": [10, 10, 10, 9.4], "600 K": [7.4, 7.4, 7.3, 7.0], "900 K": [5.8, 5.8, 5.8, 5.6]}, "highest_power_factor_over_relaxation_time_1e10_W_per_m_K2_s": {"300 K": 13, "600 K": 17, "900 K": 17}, "doping_at_that_power_factor_per_cm3": {"300 K": 1e+21, "600 K": 1e+21, "900 K": 1e+21}, "seebeck_coefficient_at_that_power_factor_microvolt_per_K": {"300 K": -197, "600 K": -244, "900 K": -266}, "gap_of_these_bands_eV": 4.22}, "ground_state": {"method": "r²SCAN", "program": "dft", "energy_above_hull_meV_per_atom": 0, "magnetic_order": "none"}, "notes_on_the_results": {"notes": ["The electrons are so heavy that they may hop rather than move in bands, which the calculation assumes.", "The bands have a gap of 4.22 eV, against a gap of 4.23 eV without spin–orbit coupling.", "The sums count the calculated bands' states within 1.2 eV of the band edges, with BoltzTraP2's limit on the Fermi function's argument (fd._FD_XMAX) set to 60. For the second set, our script finds the mean squared velocity at each energy in bins of 0.005 meV, on up to eight randomly shifted k-meshes.", "BoltzTraP2 interpolated the bands from 360 k-points that symmetry leaves distinct, and misses further points near the edges by about 2 meV. The crystal's lattice planes lie up to 15.0 Å apart, so each k-point near a band edge was put on a line of 16 across the zone, at right angles to those planes. As a check, the sums were repeated with lines of half as many, and with a Fourier series that is smoother from one line to the next, each time with other random shifts. That changes the given tables of Seebeck coefficients and conductivities by 4% or less, with a coefficient's size taken as at least 86 μV/K and at most 500. Any that it changes by over 5%, or doesn't give, is null, as is an axis's coefficient wherever its conductivity is. So is any mass or power factor that rests on one, or itself changes by over 10%, or whose best doping isn't settled.", "The values without an axis are for grains of all orientations side by side. It can conduct under 5% as well along a as it does at best, so the coefficient there is of little use.", "The highest power factor is sought among the dopings of 10¹⁷ to 10²¹ per cm³ that give the coefficient the carriers' own sign, and leave the Fermi level within 0.5 eV of the gap. At 300, 600 and 900 K it is still rising at one of those limits."]}, "run_times": {"this_property": ["r²SCAN+SOC single point with band energies, 5 runs (36 atoms, 24 k-points): from 47 s (bands at 27 k-points) to 5.9 min (bands at 97 k-points) on 16 vCPUs, summing to 18 min.", "BoltzTraP2, band interpolation and Boltzmann transport, 3 runs (36 atoms, 42 bands): from 34 s (200 irreducible k-points) to 49 s (360 irreducible k-points) on 4 vCPUs (AMD EPYC), summing to 2.1 min.", "Together these used 4.9 vCPU-hours."]}}